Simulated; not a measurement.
{"formula": "Y3Ru3Al", "space_group": "Cmcm", "property": "relaxed structure and formation energy", "method": {"name": "r²SCAN", "program": "dft", "known_error": "On alloys and other crystals with few anions or none in our tests, it missed measured formation enthalpies by 0.05 eV per atom and volumes by 1.5% on average. Its competing phases and elements may have used any of our builds. Put on one zero, their energies agreed within 0.13 meV per atom in nine of ten, but about one magnetic run in fifty ended in another state."}, "notes": ["The hull is built from a list of measured and predicted phases of these elements, in the same method. Most of those were relaxed by a learned potential and then loosely by DFT, which in a few left the potential's cell as it was.", "In our tests the cohesive energies of 22 transition metals missed by 0.4 eV per atom on average, and a compound carries its elements' errors in proportion.", "The states at the Fermi level are averaged over about 0.1 eV.", "A label such as Y1 counts that element's sites, in the structure's order.", "The formation energy is relative to hcp Y (ferromagnetic in r²SCAN, unlike the real metal; the moments lower that metal by about 40 meV per Y atom), hcp Ru and fcc Al.", "Our list of phases has no other structure of this formula, so none was compared."], "values": {"formation_energy_eV_per_atom": -0.451, "energy_above_hull_meV_per_atom": 3, "cohesive_energy_eV_per_atom": 5.43, "band_gap_eV": 0.0, "states_at_fermi_level_per_eV_per_atom": 0.65, "unenhanced_sommerfeld_coefficient_mJ_per_K2_per_mol_of_atoms": 1.53, "density_g_per_cm3": 6.85, "volume_Å3_per_atom": 20.68, "magnetic_order": "none", "dimensions_of_bonding": 3, "is_polar": false, "nearest_neighbours_Å": {"Ru–Ru": 2.47, "Ru–Al": 2.59, "Y–Ru": 2.93}, "neighbours": {"Y1": "7 Ru (2 at 2.97, 4 at 3.05 and 1 at 3.08 Å), 2 Al at 3.34 Å and 6 Y (2 at 3.56 and 4 at 3.60 Å)", "Y2": "6 Ru at 2.93 to 3.04 Å, 3 Al (2 at 3.28 and 1 at 3.39 Å) and 5 Y (1 at 3.56, 2 at 3.60 and 2 at 3.64 Å)", "Ru1": "2 Ru at 2.47 Å (115° apart) and 7 Y (2 at 2.97, 4 at 2.98 and 1 at 3.08 Å)", "Ru2": "2 Ru at 2.47 and 3.07 Å, 2 Al at 2.59 Å and 6 Y at 2.93 to 3.05 Å", "Al": "4 Ru at 2.59 Å and 8 Y (4 at 3.28, 2 at 3.34 and 2 at 3.39 Å) [distorted icosahedron]"}, "lowest_mixture_of_other_formulas": [{"formula": "Y2Ru2Al", "space_group": "Immm", "share_of_atoms": 0.714, "formation_energy_eV_per_atom": -0.506, "structure_is_from": "OQMD"}, {"formula": "Y3Ru2", "space_group": "I4/mmm", "share_of_atoms": 0.179, "formation_energy_eV_per_atom": -0.331, "structure_is_by_analogy": true}, {"formula": "YRu2", "space_group": "P6_3/mmc", "share_of_atoms": 0.107, "formation_energy_eV_per_atom": -0.314, "structure_is_from": "the Materials Project"}], "energy_above_that_mixture_meV_per_atom": 3}, "structure": {"cell": {"a": 4.173, "b": 10.381, "c": 13.365}, "sites": [["Y", "4c", 0, 0.0096, 0.25], ["Y", "8f", 0, 0.2976, 0.1052], ["Ru", "4c", 0, 0.7132, 0.25], ["Ru", "8f", 0, 0.4148, 0.5939], ["Al", "4a", 0, 0, 0]], "relaxed_in": "r²SCAN", "before_relaxation": {"source": "a calculated one from the Alexandria database", "space_group": "Cmcm", "cell": {"a": 4.158, "b": 10.457, "c": 13.453}, "sites": [["Y", "4c", 0, 0.0101, 0.25], ["Y", "8f", 0, 0.2976, 0.1055], ["Ru", "4c", 0, 0.7178, 0.25], ["Ru", "8f", 0, 0.4148, 0.5935], ["Al", "4a", 0, 0, 0]]}}, "notes_on_the_results": {"notes": ["DFT reaches this structure both by itself and after a learned potential has taken the relaxation's first steps. No distortion of lower symmetry was looked for, except any that an order of spins or orbitals brings, so the crystal may be unstable against one.", "No lower state came from starting with parallel or opposed spins. The first, coarse run had moments, which died in the relaxation."]}, "run_times": {"relaxation_and_ground_state": ["The learned potential PET-MAD, first guess at the structure, which DFT may not use (14 atoms): 12 s on 4 vCPUs (AMD EPYC).", "r²SCAN single point, 3 runs (14 atoms): from 19 s (180 k-points, light settings) to 33 s (40 k-points, spin-polarised) on 4 vCPUs (AMD EPYC), summing to 74 s.", "r²SCAN single point, 9 runs: from 7 s (14 atoms, 180 k-points, spin-polarised, light settings) to 36 s (28 atoms, 90 k-points, spin-polarised, light settings) on 16 vCPUs (AMD EPYC), summing to 2.6 min.", "r²SCAN relaxation, 3 runs (14 atoms): from 8 s (54 k-points, 5 steps) to 46 s (180 k-points, spin-polarised, 8 steps) on 16 vCPUs (AMD EPYC), summing to 91 s.", "r²SCAN single point with band energies (14 atoms, 160 k-points, bands at 147 k-points): 16 s on 16 vCPUs (AMD EPYC).", "Together these used 75 vCPU-minutes."]}}